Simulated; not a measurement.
{"formula": "MnNiSb", "space_group": "F-43m", "property": "sound speeds, the Debye temperature, and rough estimates of the thermal conductivity", "method": {"name": "Christoffel's equation for sound, starting from the crystal as relaxed in rev-vdW-DF2", "program": "VASP 6.6.1", "run_in": "rev-vdW-DF2", "by_quantity": ["Debye temperature, longitudinal speed of sound, transverse speed of sound: rev-vdW-DF2, from the elastic constants"], "in_general": "The elastic constants, from strained cells in the ground state's own method, give the speeds and the Debye temperature. Cahill's model gives the conductivity of a glass, and Slack's formula a rough one for the crystal, with no scattering calculated and the anharmonicity guessed from Poisson's ratio. In our test on 51 measured crystals, with r²SCAN's elastic constants, Slack's was typically off by a factor of 2.6, either way. The ground state's own program gives the stresses. Our own scripts fit the elastic constants to them, and apply the published formulas."}, "values": {"longitudinal_sound_speed_of_a_polycrystal_in_km/s": 4.88, "shear_sound_speed_of_a_polycrystal_in_km/s": 2.55, "Debye_mean_of_the_sound_speeds_in_km/s": 2.85, "highest_sound_speed_in_any_direction_in_km/s": 4.97, "lowest_sound_speed_in_any_direction_in_km/s": 2.38, "acoustic_impedance_of_a_polycrystal_in_MRayl": 37.6, "Debye_temperature_from_the_elastic_constants_in_K": 331, "least_lattice_thermal_conductivity_at_300_K_by_Cahill's_model_in_W/(m_K)": 0.77, "lattice_thermal_conductivity_at_300_K_by_Slack's_formula_in_W/(m_K)": null}, "structure": {"cell": {"a": 5.875}, "sites": [["Mn", "4a", 0, 0, 0], ["Ni", "4c", 0.25, 0.25, 0.25], ["Sb", "4b", 0.5, 0.5, 0.5]], "relaxed_in": "rev-vdW-DF2", "starting_structure": "a measured one from the Crystallography Open Database"}, "notes_on_the_results": {"notes": ["Sound, from the elastic constants by VASP's rev-vdW-DF2: in a polycrystal 4.88 km/s lengthwise and 2.55 in shear, from a bulk modulus of 117 GPa, a shear modulus of 50.1 GPa and a density of 7.71 g/cm³. Its acoustic impedance is 37.6 MRayl.", "The three waves' speeds in km/s are 4.76, 2.67 and 2.67 along a. Over all directions they range from 2.38 to 4.97.", "Debye temperature: 331 K, from a mean speed of 2.85 km/s, which is over the single crystal's directions and weights the slowest waves most.", "Cahill's model gives 0.77 W/(m K) at 300 K for the conductivity that its lattice would have as a glass, which is roughly the least that it could have.", "In rev-vdW-DF2 it is a metal, whose electrons carry and scatter heat, so Slack's estimate is left out."]}, "run_times": {"this_calculation": ["The learned potential PET-OMat, finite-difference Hessian to precondition DFT's relaxation, 3 runs (3 atoms): 1 to 10 s each on 4 vCPUs (Intel Xeon), summing to 21 s.", "VASP, rev-vdW-DF2 relaxation in a fixed cell for the elastic constants, 3 runs (3 atoms, 18×18×18 k-mesh, spin-polarised): from 2.4 min (1 step) to 20 min (3 steps) on 16 vCPUs, summing to 42 min.", "Together these used 11 vCPU-hours."]}}